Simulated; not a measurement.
{"formula": "Nb6VW2", "space_group": "C2/m", "property": "orbital make-up of the electronic states", "method": {"name": "r²SCAN, with Löwdin's projections of the states", "program": "our DFT code", "known_error": "In our tests on 61 crystals, our DFT code and VASP agreed within 0.05 eV on a centre and 1 point on a share nine times in ten, but another choice of orbitals often changes a share by 10 to 60% of itself, and typically moves a centre by 0.1 eV, or by 0.3 for an early metal's d and 0.7 for a metal's p."}, "notes": ["Our DFT code projects the states on free atoms' orbitals, made orthogonal by Löwdin's method, and our own script averages over energy, so counts and shares are approximate.", "A shell's centre is the mean energy of the middle 80% of its filled states, over all its element's atoms, and its marks are the means around their 10% and 90% points. Its count includes its share of the bonds, so a formally empty shell has one too.", "Energies are from the Fermi level, and states are counted down to −17 eV. A shell may have gaps between its marks, so its centre is a mean and needn't be a level. Weight in a distant band can pull a mark far out, and the centre too.", "Densities of states are of both spins, and are converged to about 5%, except beside narrow peaks and in dips. Those at the Fermi level are averaged over about 0.1 eV, so beside a steep edge they take in its tail.", "The rest of the states lies in shells that aren't named, such as most elements' outer s, or in no orbital, as between the atoms. Most metals' empty p shells aren't projected on, so their neighbours' counts and shares take in part of that weight.", "These states are calculated without spin–orbit coupling, which would split W 5d."], "structure": {"cell": {"a": 10.261, "b": 3.235, "c": 9.718, "beta": 108.98}, "sites": [["Nb", "4i", 0.002, 0, 0.6734], ["Nb", "4i", 0.3278, 0, 0.1082], ["Nb", "4i", 0.3285, 0, 0.4394], ["V", "2a", 0, 0, 0], ["W", "4i", 0.3433, 0, 0.7863]], "relaxed_in": "r²SCAN", "starting_structure": "a calculated one from the Alexandria database"}, "values": {"filled_shells": {"Nb 4d": {"electrons_per_atom": 4.3, "centre_eV": -1.83, "lower_mark_eV": -3.6, "upper_mark_eV": -0.4}, "V 3d": {"electrons_per_atom": 3.8, "centre_eV": -1.34, "lower_mark_eV": -3.2, "upper_mark_eV": -0.2}, "W 5d": {"electrons_per_atom": 5.0, "centre_eV": -1.94, "lower_mark_eV": -3.5, "upper_mark_eV": -0.5}}, "states_at_the_fermi_level_per_eV_per_atom": 1.1, "mean_states_per_eV_per_atom_in_ranges_from_the_fermi_level": {"−1.5 to 0 eV": 1.4, "−0.3 to 0 eV": 1.3, "0 to 0.3 eV": 0.9, "0 to 1.5 eV": 0.57}, "shares_at_the_fermi_level_percent": {"Nb 4d": 59, "W 5d": 14, "V 3d": 13, "the rest": 14}, "states_at_the_fermi_level_per_eV_per_atom_of_its_element": {"Nb 4d": 0.96, "V 3d": 1.32, "W 5d": 0.69}}, "ground_state": {"method": "r²SCAN", "program": "our DFT code", "energy_above_hull_meV_per_atom": 50, "magnetic_order": "none"}, "notes_on_the_results": {"notes": ["Within 1.5 eV of the Fermi level the density of states, per eV and atom and averaged over about 0.1 eV, is highest (1.67) at −0.40 eV. It stays above half of that from −2.08 to +0.18 eV, which reaches beyond those 1.5 eV. Within 1.5 eV of the Fermi level it is lowest (0.43) at +1.00 eV."]}, "run_times": {"this_property": ["Our DFT code, r²SCAN single point with density of states (9 atoms, 12×12×12 k-mesh, 22×22×22 k-mesh for the density of states): 14 min on 16 vCPUs (AMD EPYC)."]}}